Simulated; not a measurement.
{"molecule": "SiCl2(NMe2)2", "what": "The cross section and rate for the ionisation of dichlorobis(dimethylamino)silane by electrons, with its polarisability, in the gas", "formula": "C4H12Cl2N2Si", "ligands": {"NMe2": "dimethylamido"}, "about": "Each species is calculated as one molecule in vacuum, in its lowest form found. Molecules are chosen to fill series, and some have never been made.", "series": ["The ions of MCl2(NMe2)2, in the gas", "The ions of Si(NMe2)2X2, in the gas", "The ions of SiCl2X2, in the gas", "The ions of SiClₙ(NMe2)2, in the gas", "The ions of SiCl₄₋ₙ(NMe2)ₙ, in the gas", "The ions of SiCl2(NMe2)ₙ, in the gas"], "method": {"structure": "The lowest form found of the neutral, a singlet, from starts that the learned potential OrbMol-v2 proposed. It was relaxed in ωB97X-D3(BJ), in PySCF.", "cross_section": "The binary-encounter-Bethe (BEB) model of Kim and Rudd (Phys. Rev. A 50, 3954), a formula with no fitted constant, on the binding and kinetic energies of Hartree–Fock orbitals from PySCF 2.15.1. Those are in def2-TZVP. The level with the largest share (99%) of the orbital that ωB97X-D3(BJ)'s ion lacks is moved to ωB97M-V's vertical ionisation energy, as is any that lies above that, and the others keep Hartree–Fock's energies, which are often too deep. The rates depend strongly on those levels, so they're rougher than the peak. It's the total over all the ions that a collision gives, but leaves out excitation followed by autoionisation. Orbitals of like energies are listed together. Atoms beyond Ne have that basis uncontracted, and SBKJC core potentials, after Huo and Kim (Chem. Phys. Lett. 319, 576). Ionisation from those cores is left out.", "on_G₀W₀'s_levels": "The same sum, on ωB97X-D3(BJ)'s orbitals in that basis, with their binding energies from PySCF's G₀W₀ (density-fitted, by analytic continuation), and with no level moved. Each estimates a band of the photoelectron spectrum, without spin–orbit coupling, though beyond about 20 eV a real band often breaks up into satellites. Levels that DFT puts deeper than 40 eV only keep DFT's energies, and are marked so. A level's make-up is Löwdin's, in the free atoms' orbitals.", "dipole_and_polarisability": "ωB97M-V without its VV10 term, in PySCF, with all electrons in x2c-TZVPPall and diffuse functions. The polarisability is the electronic part alone, from the dipole in small static fields."}, "checks_against_measurements": ["On 13 measured peak cross sections of main-group molecules (etchants, CO2 and halides of Si, Ga, Ge and Sn), BEB on Hartree–Fock's levels is off by a mean of 1.54 Å² (20.6%), and it misses the limits that were set beforehand (20% in values, 50% in their differences, and 85% of those with the right sign). Its mean signed error is -9.8%, and its largest is 3.71 Å². Its differences between related molecules are 38% off, and 10 of the 11 that are clearly not zero have the right sign. On those 13, BEB on G₀W₀'s levels is off by 22.7%, and misses the limits too. On 7 more (alcohols, oxides of nitrogen and C2H2), which are too few to judge, the two are off by 12.5% and 20.6%, or 16.1% and 19.5% with a rough value for SiMe4.", "The rates, and the cross sections away from the peak, aren't checked.", "On 240 measured photoelectron bands up to 20 eV, of 50 small closed-shell molecules with no metal (matched in order), G₀W₀ is off by a mean of 0.24 eV (1.6%) and at most 1.0 eV, which passes the limit of 3% that was set beforehand. On 58 measured first bands of closed shells, many with heavy atoms, G₀W₀ is off by a mean of 0.15 eV (1.3%) and at most 0.5 eV, which passes the limit of 3% that was set beforehand. Radicals' aren't checked.", "On 16 measured polarisabilities (of hydrides, halides, three metallocenes and OsO4), ωB97M-V is off by a mean of 0.31 Å³ (3.6%), which passes the limit of 6% that was set beforehand, as do its trends. It had no case like this one, so this counts as unchecked."], "vertical_ionisation_energy_eV": {"ωB97M-V": 8.8, "PBE0-D3(BJ)": 8.44, "r²SCAN-D4": 8.15, "B2GP-PLYP-D3(BJ)": 8.79, "CCSD(T)": 8.89}, "Hartree–Fock_orbitals_[binding_eV,kinetic_eV,electrons]": [[10.2, 40.8, 4, "moved to the ionisation energy"], [12.1, 24.8, 2], [12.5, 24.5, 2], [12.9, 26.0, 4], [13.8, 34.2, 2], [14.2, 32.1, 6], [14.5, 24.0, 2], [14.9, 27.5, 4], [16.2, 24.8, 2], [16.5, 33.2, 2], [16.8, 31.4, 2], [17.3, 27.0, 4], [17.9, 28.7, 2], [19.2, 29.9, 2], [23.2, 38.9, 2], [23.9, 34.7, 2], [26.1, 36.9, 4], [29.3, 14.9, 2], [30.0, 15.1, 2], [33.0, 45.5, 4], [306.3, 436.0, 8], [423.1, 601.8, 4]], "BEB_cross_section_Å²": {"10 eV": 0.372, "12 eV": 0.998, "15 eV": 2.87, "20 eV": 8.0, "30 eV": 15.8, "50 eV": 22.4, "70 eV": 23.9, "100 eV": 23.2, "200 eV": 18.4, "500 eV": 10.7, "1000 eV": 6.47}, "its_peak": {"eV": 74, "Å²": 23.9}, "BEB_rate_coefficient_for_Maxwellian_electrons_m³_per_s": {"kT = 2 eV": {"value": 6e-16, "with_the_methods'_highest_and_lowest_ionisation_energies": [5.7e-16, 8.5e-16]}, "kT = 3 eV": {"value": 4.5e-15, "with_the_methods'_highest_and_lowest_ionisation_energies": [4.4e-15, 5.5e-15]}, "kT = 5 eV": {"value": 2.9e-14, "with_the_methods'_highest_and_lowest_ionisation_energies": [2.9e-14, 3.3e-14]}, "kT = 10 eV": {"value": 1.6e-13, "with_the_methods'_highest_and_lowest_ionisation_energies": [1.6e-13, 1.7e-13]}}, "on_G₀W₀'s_levels": {"G₀W₀_levels_[binding_eV,kinetic_eV,electrons,make-up]": [[9.2, 41.7, 4, "66% N 2p"], [11.4, 25.0, 2, "97% Cl 3p"], [11.7, 24.9, 2, "91% Cl 3p"], [12.1, 26.9, 4, "81% Cl 3p"], [12.9, 34.7, 2, "36% C 2p, 25% H 1s"], [13.4, 32.1, 6, "42% C 2p, 27% H 1s"], [13.6, 24.6, 2, "69% Cl 3p"], [14.1, 28.0, 4, "57% C 2p, 36% H 1s"], [15.1, 25.7, 2, "32% C 2p, 32% Cl 3p"], [15.3, 33.4, 2, "50% C 2p, 25% N 2p"], [15.8, 30.1, 4, "44% C 2p, 24% N 2p"], [16.1, 26.5, 2, "40% C 2p, 21% N 2p"], [16.5, 29.1, 2, "40% C 2p, 29% N 2p"], [17.6, 30.7, 2, "27% C 2p, 24% N 2p"], [20.7, 40.1, 2, "31% H 1s, 25% C 2s"], [21.3, 34.7, 2, "24% H 1s, 24% C 2s"], [23.2, 38.0, 4, "47% C 2s, 30% H 1s"], [24.8, 15.0, 2, "85% Cl 3s"], [25.3, 15.8, 2, "75% Cl 3s"], [27.9, 48.3, 2, "45% N 2s, 24% C 2s"], [28.4, 43.3, 2, "44% N 2s, 20% C 2s"], [280.3, 435.5, 8, "99% C 1s", "DFT's"], [392.1, 601.3, 4, "100% N 1s", "DFT's"]], "BEB_cross_section_Å²": {"10 eV": 0.231, "12 eV": 0.895, "15 eV": 3.49, "20 eV": 9.49, "30 eV": 18.1, "50 eV": 25.1, "70 eV": 26.5, "100 eV": 25.6, "200 eV": 20.0, "500 eV": 11.6, "1000 eV": 6.99}, "its_peak": {"eV": 72, "Å²": 26.5}, "BEB_rate_coefficient_for_Maxwellian_electrons_m³_per_s": {"kT = 2 eV": 6.1e-16, "kT = 3 eV": 5e-15, "kT = 5 eV": 3.4e-14, "kT = 10 eV": 1.8e-13}, "agreement": "Its first level, at 9.12 eV, is 4% above ωB97M-V's vertical ionisation energy. Its peak is 11% above that on Hartree–Fock's levels, and its rate at kT = 3 eV is 11% above theirs."}, "in_ωB97M-V": {"dipole_moment_D": 2.52, "mean_polarisability_Å³": 17.5}, "atoms_in_ωB97X-D3(BJ)_Å": "Si 0.000 0.000 0.000; Cl 1.150 0.231 -1.692; Cl -1.531 1.361 -0.198; C -1.943 -1.932 -0.503; N -0.694 -1.539 0.125; C 0.172 -2.669 0.435; H -2.571 -1.054 -0.699; H -2.504 -2.614 0.161; H -1.770 -2.457 -1.462; H -0.330 -3.355 1.140; H 1.104 -2.319 0.900; H 0.433 -3.242 -0.474; C 2.111 1.225 1.343; N 0.988 0.304 1.341; C 0.452 0.052 2.671; H 2.496 1.369 0.326; H 2.930 0.823 1.966; H 1.827 2.213 1.752; H 0.104 0.984 3.154; H 1.225 -0.401 3.317; H -0.398 -0.643 2.615", "run_times": ["ωB97X-D3(BJ) relaxations of a neutral species, with its vibrations, and its single points in four functionals and with spin–orbit coupling, and its ions at that structure, its Hartree–Fock orbitals and its dipole in small fields, in PySCF (21 atoms): 1,216 s on 8 vCPUs (AMD EPYC).", "ωB97X-D3(BJ) single points of a neutral and its cation, with the neutral's Hartree–Fock orbitals and G0W0 levels, in PySCF (21 atoms): 189 s on 8 vCPUs (AMD EPYC)."]}